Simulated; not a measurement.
{"formula": "NiGe14Si17", "space_group": "Pm", "property": "Bader charges", "method": {"name": "r²SCAN, with Bader's analysis of the density", "program": "our DFT code", "known_error": "In our tests on over 100 crystals, our DFT code's and VASP's mean charges of an element differed by 0.01 e in the median, and by about 0.3 e at most, in perchlorates, where our DFT code's match a calculation with all the electrons."}, "notes": ["Sites are numbered by element in the order of the structure's list, and are given only where an element's atoms differ by 0.05 e or more.", "A Bader charge is not an oxidation state: in a salt it's usually smaller, and in an alloy it also counts how the atoms share the space.", "Our own script averages the atoms' charges, and gives any maximum of the density on a bond between two like atoms of a non-metal or metalloid to those atoms.", "Electrons between the atoms, as in an electride, count as an atom's unless the density has a maximum there."], "structure": {"cell": {"a": 5.535, "b": 3.911, "c": 30.951, "beta": 90.44}, "sites": [["Ni", "1a", 0.0075, 0, 0.0032], ["Ge", "1a", -0.0068, 0, 0.3749], ["Ge", "1a", 0.7407, 0, 0.3093], ["Ge", "1a", 0.7518, 0, 0.5641], ["Ge", "1a", 1.0034, 0, 0.881], ["Ge", "1a", 0.9814, 0, 0.1193], ["Ge", "1b", 0.2135, 0.5, 0.9959], ["Ge", "1b", 0.2279, 0.5, 0.2454], ["Ge", "1b", 0.2381, 0.5, 0.4986], ["Ge", "1b", 0.2489, 0.5, 0.7504], ["Ge", "1b", 0.2659, 0.5, 0.8788], ["Ge", "1b", 0.4804, 0.5, 0.3106], ["Ge", "1b", 0.4897, 0.5, 0.564], ["Ge", "1b", 0.4808, 0.5, 0.0598], ["Ge", "1b", 0.5124, 0.5, 0.814], ["Si", "1a", 0.7255, 0, 0.1828], ["Si", "1a", 0.7363, 0, 0.4374], ["Si", "1a", 0.7478, 0, 0.6894], ["Si", "1a", 0.7604, 0, 0.947], ["Si", "1a", 0.7621, 0, 0.8153], ["Si", "1a", 0.7284, 0, 0.0544], ["Si", "1a", 0.9778, 0, 0.2446], ["Si", "1a", 0.9978, 0, 0.752], ["Si", "1a", 0.9875, 0, 0.4992], ["Si", "1a", 1.002, 0, 0.6281], ["Si", "1b", 0.2447, 0.5, 0.6276], ["Si", "1b", 0.2314, 0.5, 0.1222], ["Si", "1b", 0.2433, 0.5, 0.3749], ["Si", "1b", 0.484, 0.5, 0.1832], ["Si", "1b", 0.5043, 0.5, 0.6881], ["Si", "1b", 0.4949, 0.5, 0.4364], ["Si", "1b", 0.5189, 0.5, 0.9413]], "relaxed_in": "r²SCAN", "starting_structure": "a calculated one from the Open Quantum Materials Database"}, "values": {"mean_charges_e": {"Ni": -0.51, "Ge": -0.19, "Si": 0.19}, "charges_of_unlike_sites_e": {"Ge1": -0.27, "Ge2": -0.09, "Ge3": -0.18, "Ge4": -0.15, "Ge5": -0.33, "Ge6": -0.07, "Ge7": -0.27, "Ge8": -0.28, "Ge9": -0.28, "Ge10": -0.11, "Ge11": -0.1, "Ge12": -0.1, "Ge13": -0.31, "Ge14": -0.18, "Si1": 0.08, "Si2": 0.1, "Si3": 0.02, "Si4": 0.42, "Si5": 0.26, "Si6": 0.45, "Si7": 0.26, "Si8": 0.18, "Si9": 0.27, "Si10": 0.08, "Si11": 0.1, "Si12": 0.27, "Si13": 0.27, "Si14": 0.11, "Si15": 0.09, "Si16": 0.1, "Si17": 0.15}, "mean_basin_volumes_Å3": {"Ni": 17.8, "Ge": 22.6, "Si": 19.7}}, "ground_state": {"method": "r²SCAN", "program": "our DFT code", "energy_above_hull_meV_per_atom": 79, "magnetic_order": "none"}, "run_times": {"this_property": ["Our DFT code, r²SCAN single point with Bader charges (32 atoms, 140 k-points): 41 s on 16 vCPUs (AMD EPYC)."]}}